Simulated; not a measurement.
{"reaction": "MoCp(allyl)(CO)2 → Mo(allyl)(CO)2 + Cp", "what": "Loss of Cp from (allyl)dicarbonyl(cyclopentadienyl)molybdenum as a radical, in the gas", "ligands": {"Cp": "cyclopentadienyl", "allyl": "allyl", "CO": "carbonyl"}, "about": "Each species is calculated as one uncharged molecule in vacuum, in its lowest form found, whatever its form in a real solid, liquid or vapour. Molecules are chosen to fill series, and some have never been made.", "method": {"program": "The DFT code, in Gaussian basis sets, with all electrons and scalar relativity (X2C).", "structures": "Shapes, conformers and spins were searched with the learned potential OrbMol-v2. The lowest few of each spin were then relaxed in PBE0-D3(BJ), which also gave the harmonic vibrations. That used x2c-TZVPPall on C and H, and the energies' basis on other atoms.", "energies": "Single points on those structures, each with a search for lower electronic states, in x2c-TZVPPall (quadruple zeta from K on) with added diffuse functions, and with no counterpoise correction. Open shells are unrestricted, and so is a singlet where that lowers it. Each species has the spin that is lowest in ωB97M-V, which is the main method. ωB97M(2) is a double hybrid. Its second-order term can fail badly for a partly filled d shell, above all in the first row.", "CCSD(T)": "On restricted Hartree–Fock orbitals, in x2c-TZVPPall, plus MP2's change on going to x2c-QZVPPall with added diffuse functions. Hf to Hg instead have cc-pwCVTZ-PP and cc-pwCVQZ-PP, with core potentials. The valence is correlated, with any shells just under it, and the rest is frozen. It isn't extrapolated to a complete basis.", "thermal_terms": "An ideal gas at 1 bar, of rigid rotors with PBE0-D3(BJ)'s unscaled harmonic vibrations. The entropy of modes under about 100 cm⁻¹ is damped by Grimme's formula. Only one conformer counts, so entropies and free energies of floppy molecules are rough. All the methods share these terms, and the spin–orbit shift.", "charges_and_bond_orders": "Intrinsic charges and spin populations come from the DFT code's own form of intrinsic atomic orbitals, and bond orders are Wiberg–Mayer indices in similar orbitals.", "spin_orbit_coupling": "Its shift is that of self-consistent two-component PBE0, in a triple-zeta basis with spin–orbit core potentials on heavy atoms. A light degenerate radical has its first-order lowering instead, and a free F, Cl or Br atom has its hydride's shift plus that lowering (an atom's from the DFT code's built-in PBE atom)."}, "check_against_measurements": "This reaction counts as unchecked, as the check had too few cases like it. On 30 measured transition metals' bond enthalpies (nearly all to F, Cl or methyl, and none of them to Zr or Hf), ωB97M-V is off by a mean of 18 kJ/mol (4.8%), and passes the marks that were set beforehand.", "check_of_the_search": "Of 139 random reactions that were searched again, with 2.5 times the effort and other random starts, 0 of 263 species and 2 of 32 saddles came out over 4 kJ/mol lower. The largest fall in a barrier was 41 kJ/mol (13%). The reaction enthalpies moved by a mean of 0.1 kJ/mol (0.04%). That leaves out 1 whose repeat hadn't ended.", "doubts": ["Some of these results are doubtful; see the notes after them."], "products_less_reactants": {"enthalpy_at_298_K_kJ_per_mol": {"ωB97M-V": 478.9, "PBE0-D3(BJ)": 466.2, "r²SCAN-D4": 451.2, "ωB97M(2)": 517.3, "CCSD(T)": 498.9}, "agreement": "The 5 values agree on its sign. They span 66 kJ/mol, or 14% of ωB97M-V's.", "its_parts_kJ_per_mol": {"ωB97M-V electronic energy": 497.7, "spin–orbit shift": -0.3, "PBE0-D3(BJ) zero-point energy": -23.7, "heating to 298 K": 5.2}, "PBE0-D3(BJ)_entropy_at_298_K_J_per_mol_K": 227, "ωB97M-V_Gibbs_energy_at_1_bar_kJ_per_mol": {"298 K": 411, "500 K": 365, "700 K": 319}, "D3(BJ)_dispersion's_part_of_PBE0's_value_kJ_per_mol": 22.3}, "the_broken_bond_in_PBE0-D3(BJ)": {"ligand": "Cp", "binds": "by 5 of its 5 possible donor atoms", "distances_Å": {"Mo–C": [2.303, 2.338, 2.339, 2.393, 2.394]}, "sum_of_those_bonds'_orders": 1.21, "ligand's_intrinsic_charge_e": -0.25, "ligand's_Bader_charge_e": -0.35, "electronic_energy_to_part_the_unrelaxed_fragments_kJ_per_mol": 553, "their_relaxation_afterwards_kJ_per_mol": {"the rest": -51, "the ligand": -17}}, "ceilings_on_the_rate": {"method": "A rough ceiling, as no path was searched: the equilibrium constant, times the rate at which the two products would rejoin if every collision of hard spheres 5 Å across did so, and at most kT/h. A barrier to rejoining, a change of spin or the need to line up makes the real rate lower, perhaps by powers of ten. It's the forward rate alone, in the high-pressure limit, so a small molecule at a reactor's pressure can be far slower, and a surface far faster. The rates aren't checked against measurements, and an error of 10 kJ/mol changes one 8-fold at 300 °C. The methods share their entropies, whose error can be tenfold too, and isn't in the spread.", "200 °C": {"log10_of_the_rate_per_s": {"PBE0-D3(BJ)": -29.8, "r²SCAN-D4": -28.2, "ωB97M(2)": -35.5, "CCSD(T)": -33.4}, "spread_across_methods_in_powers_of_ten": 7.3, "in_ωB97M-V": {"set_by": "the products' parting", "ΔH_kJ_per_mol": 479, "log10_of_the_prefactor_of_exp(−ΔH/RT)_per_s": 21.7}}, "300 °C": {"log10_of_the_rate_per_s": {"PBE0-D3(BJ)": -20.9, "r²SCAN-D4": -19.5, "ωB97M(2)": -25.5, "CCSD(T)": -23.9}, "spread_across_methods_in_powers_of_ten": 6.0, "in_ωB97M-V": {"set_by": "the products' parting", "ΔH_kJ_per_mol": 479, "log10_of_the_prefactor_of_exp(−ΔH/RT)_per_s": 21.6}}, "400 °C": {"log10_of_the_rate_per_s": {"PBE0-D3(BJ)": -14.6, "r²SCAN-D4": -13.4, "ωB97M(2)": -18.6, "CCSD(T)": -17.1}, "spread_across_methods_in_powers_of_ten": 5.1, "in_ωB97M-V": {"set_by": "the products' parting", "ΔH_kJ_per_mol": 478, "log10_of_the_prefactor_of_exp(−ΔH/RT)_per_s": 21.5}}}, "species": [{"species": "MoCp(allyl)(CO)2", "name": "(allyl)dicarbonyl(cyclopentadienyl)molybdenum", "formula": "C10H10MoO2", "spin": "singlet", "spins_tried": ["singlet", "triplet", "quintet"], "starts_relaxed": {"by the learned potential": 46, "by DFT, until clearly higher": 7}, "in_PBE0-D3(BJ)": {"bonds_to_the_centre": [{"ligand": "Cp", "count": 1, "binds": "by 5 of its 5 possible donor atoms", "distances_Å": {"Mo–C": [2.303, 2.338, 2.339, 2.393, 2.394]}, "sum_of_those_bonds'_orders": 1.21, "ligand's_intrinsic_charge_e": -0.25}, {"ligand": "allyl", "count": 1, "binds": "by 3 of its 3 possible donor atoms", "distances_Å": {"Mo–C": [2.205, 2.315, 2.316]}, "sum_of_those_bonds'_orders": 1.35, "ligand's_intrinsic_charge_e": -0.17}, {"ligand": "CO", "count": 2, "distances_Å": {"Mo–C": 1.937}, "bond_order": 1.12, "relaxed_force_constant_N_per_m": 322, "ligand's_intrinsic_charge_e": -0.11}], "angles_degrees": {"C–Mo–C": [80], "C–Mo–Cp": [121], "C–Mo–allyl": [97], "Cp–Mo–allyl": [129]}, "centre's_charge_e": {"intrinsic": 0.64, "Bader": 1.33}, "dipole_moment_D": 4.24, "highest_filled_level_eV": -5.75, "orbital_gap_eV": 4.95, "zero_point_energy_kJ_per_mol": 456.1, "entropy_at_298_K_J_per_mol_K": 458, "strongest_harmonic_infrared_bands_[cm⁻¹,km/mol]": [[502, 28], [645, 29], [820, 74], [1997, 912], [2060, 1062]], "atoms_Å": "Mo 0.000 0.000 0.000; C 1.358 0.510 1.834; C 0.423 1.566 1.759; C 0.624 2.248 0.536; C 1.684 1.617 -0.151; C 2.143 0.537 0.650; H 1.470 -0.181 2.654; H -0.319 1.807 2.505; H 0.061 3.100 0.185; H 2.088 1.917 -1.105; H 2.966 -0.120 0.418; C -1.770 0.519 -1.398; C -2.136 0.545 -0.038; C -2.109 -0.656 0.698; H -1.693 1.457 -1.935; H -2.049 -0.332 -2.006; H -2.279 1.492 0.470; H -2.409 -1.579 0.218; H -2.291 -0.618 1.765; C 0.401 -0.692 -1.765; O 0.667 -1.097 -2.810; C 0.057 -1.898 0.388; O 0.117 -3.023 0.626"}}, {"species": "Mo(allyl)(CO)2", "name": "(allyl)dicarbonylmolybdenum", "formula": "C5H5MoO2", "spin": "doublet", "⟨S²⟩_in_ωB97M-V": 0.756, "spins_tried": ["doublet", "quartet", "sextet"], "electronic_energies_of_other_low_spins_over_this_one_kJ_per_mol": {"quartet": {"ωB97M-V": 5.7, "PBE0-D3(BJ)": 15.4, "r²SCAN-D4": 21.9, "ωB97M(2)": 26.1}}, "starts_relaxed": {"by the learned potential": 58, "by DFT, until clearly higher": 5}, "in_PBE0-D3(BJ)": {"bonds_to_the_centre": [{"ligand": "allyl", "count": 1, "binds": "by 3 of its 3 possible donor atoms", "distances_Å": {"Mo–C": [2.206, 2.217, 2.271]}, "sum_of_those_bonds'_orders": 1.51, "ligand's_intrinsic_charge_e": -0.27}, {"ligand": "CO", "count": 1, "distances_Å": {"Mo–C": 1.98}, "bond_order": 1.07, "relaxed_force_constant_N_per_m": 237, "ligand's_intrinsic_charge_e": -0.11}, {"ligand": "CO", "count": 1, "distances_Å": {"Mo–C": 1.882}, "bond_order": 1.47, "relaxed_force_constant_N_per_m": 342, "ligand's_intrinsic_charge_e": -0.15}], "angles_degrees": {"C–Mo–C": [89], "C–Mo–allyl": [97, 114]}, "centre's_charge_e": {"intrinsic": 0.52, "Bader": 1.15}, "centre's_intrinsic_spin_population": 0.7, "dipole_moment_D": 4.06, "highest_filled_level_eV": -5.72, "orbital_gap_eV": 2.8, "zero_point_energy_kJ_per_mol": 227.1, "entropy_at_298_K_J_per_mol_K": 400, "strongest_harmonic_infrared_bands_[cm⁻¹,km/mol]": [[795, 30], [844, 30], [1520, 31], [1959, 1299], [2055, 950]], "atoms_Å": "Mo 0.000 0.000 0.000; C 1.918 0.453 -0.992; C 1.336 -0.669 -1.638; C 0.067 -0.499 -2.214; H 2.854 0.319 -0.466; H 1.801 1.434 -1.452; H 1.777 -1.654 -1.542; H -0.461 -1.347 -2.636; H -0.186 0.471 -2.645; C 0.814 1.204 1.345; O 1.402 1.907 2.036; C 0.668 -1.472 0.964; O 1.124 -2.394 1.501"}}, {"species": "Cp", "name": "cyclopentadienyl radical", "formula": "C5H5", "smiles": "[CH]1C=CC=C1", "spin": "doublet", "⟨S²⟩_in_ωB97M-V": 0.767}], "notes_on_the_results": {"doubts": ["The reaction energy by ωB97M(2) lies 38 kJ/mol outside the range of ωB97M-V, PBE0-D3(BJ) and r²SCAN-D4. Either side may be wrong, as where one determinant describes a species badly.", "In ωB97M-V the quartet of Mo(allyl)(CO)2 is only 6 kJ/mol higher, which is too little to be sure of its spin."]}, "run_times": ["search over shapes, conformers and spins, with the learned potential OrbMol-v2, 3 runs (10 to 23 atoms): 20 to 282 s each on 4 vCPUs (AMD EPYC).", "PBE0-D3(BJ) relaxations and vibrations, in the DFT code (23 atoms): 680 s on 16 vCPUs (AMD EPYC).", "single points in four functionals, with PBE0's charges and bond orders, in the DFT code (23 atoms): 126 s on 16 vCPUs (AMD EPYC).", "PBE0-D3(BJ) relaxations and vibrations, in the DFT code (13 atoms): 959 s on 8 vCPUs (AMD EPYC).", "single points in four functionals, with PBE0's charges and bond orders, in the DFT code, 2 runs (13 atoms): 133 to 161 s each on 8 vCPUs (AMD EPYC).", "PBE0-D3(BJ) relaxations and vibrations, in the DFT code (10 atoms): 28 s on 4 vCPUs (AMD EPYC).", "single points in four functionals, with PBE0's charges and bond orders, in the DFT code (10 atoms): 54 s on 4 vCPUs (AMD EPYC).", "PBE0 single points without and with spin–orbit coupling, in the DFT code (23 atoms): 24 s on 8 vCPUs (AMD EPYC).", "CCSD(T) in a triple-zeta basis, and MP2 in a quadruple-zeta one, in the DFT code (23 atoms): 44 s on one H200.", "PBE0 single points without and with spin–orbit coupling, in the DFT code, 2 runs (10 to 13 atoms): 14 to 105 s each on 4 vCPUs (AMD EPYC).", "CCSD(T) in a triple-zeta basis, and MP2 in a quadruple-zeta one, in the DFT code, in which at least one calculation stopped for want of memory (13 atoms): 259 s on 16 vCPUs (AMD EPYC).", "CCSD(T) in a triple-zeta basis, and MP2 in a quadruple-zeta one, in the DFT code (13 atoms): 581 s on 32 vCPUs (AMD EPYC).", "CCSD(T) in a triple-zeta basis, and MP2 in a quadruple-zeta one, in the DFT code (10 atoms): 66 s on 8 vCPUs (AMD EPYC).", "PBE0-D3(BJ) single points of the two unrelaxed fragments, in the DFT code (13 atoms): 16 s on 8 vCPUs (AMD EPYC)."]}